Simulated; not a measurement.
{"formula": "CrAu4Zn3", "space_group": "R-3m", "property": "electric field gradients and quadrupole couplings", "method": {"name": "r²SCAN", "program": "dft", "known_error": "These runs use the DFT code's usual PAW data, as the ground state did."}, "notes": ["The gradients are for atoms at rest. Vzz is the tensor's principal value of largest size. A coupling is the size of eQVzz/h, for the isotope's tabulated quadrupole moment Q (Stone, IAEA, INDC(NDS)-0833, 2021). A site's number counts its element's sites in the structure's order.", "Spin–orbit coupling is left out, which can move the gradients at and beside Au. In our tests it moved some heavy elements' by next to nothing, and Bi's in Bi₂Se₃ by over half.", "The gradients are those of the magnetic state, whose order, uneven filling of the orbitals or slight distortion can give a site a gradient or an asymmetry that the structure's symmetry forbids. Where it makes a site's atoms differ, the largest is given. An NQR line leaves out the hyperfine field of that order, which would split it.", "The remaining notes are on the crystal's structure and ground state.", "r²SCAN puts the magnetic metals Cr, Fe and Co too low in energy beside many of their compounds, so one that has been made can seem unstable, most of all where that element is among its competing phases.", "r²SCAN can give a metal moments that are too large, or that the real one lacks, and can choose the wrong order."], "caution": "Some of these results are doubtful; see the notes after them.", "values": {"sites": {"Cr": {"Vzz_1e21_V_per_m2": 0.63, "asymmetry": 0.98, "isotope": "53Cr", "quadrupole_coupling_size_MHz": 2.28, "highest_NQR_line_MHz": 1.31}, "Au1": {"Vzz_1e21_V_per_m2": 2.99, "asymmetry": 0.9, "Vzz_axis": "at 39° to its shortest bond (to Zn)", "isotope": "197Au", "quadrupole_coupling_size_MHz": 39.6, "highest_NQR_line_MHz": 22.3}, "Au2": {"Vzz_1e21_V_per_m2": 3.21, "asymmetry": 0.54, "Vzz_axis": "towards a neighbouring Zn", "isotope": "197Au", "quadrupole_coupling_size_MHz": 42.5, "highest_NQR_line_MHz": 22.2}, "Zn1": {"Vzz_1e21_V_per_m2": -0.28, "asymmetry": 0.89, "isotope": "67Zn", "quadrupole_coupling_size_MHz": 0.833, "highest_NQR_line_MHz": 0.224}, "Zn2": {"Vzz_1e21_V_per_m2": 0.9, "asymmetry": 0.29, "isotope": "67Zn", "quadrupole_coupling_size_MHz": 2.65, "highest_NQR_line_MHz": 0.783}}}, "structure": {"cell": {"a": 4.47, "c": 22.045}, "sites": [["Cr", "3a", 0, 0, 0], ["Au", "6c", 0, 0, 0.1278], ["Au", "6c", 0, 0, 0.3792], ["Zn", "3b", 0, 0, 0.5], ["Zn", "6c", 0, 0, 0.2541]], "relaxed_in": "r²SCAN", "starting_structure": "a calculated one from the Alexandria database"}, "ground_state": {"method": "r²SCAN", "program": "dft", "energy_above_hull_meV_per_atom": 27, "magnetic_order": "antiferromagnetic"}, "notes_on_the_results": {"notes": ["At Au1, a coarser mesh of k-points changes the gradient by 11%.", "At Au2, a coarser mesh of k-points changes the gradient by 10%.", "By Löwdin's projections in the DFT code, Au1's d orbitals hold 9.78 electrons, and dxy + dx²−y² − (dxz + dyz)/2 − dz² is 0.00, with z along the axis of Vzz; Au2's d orbitals hold 9.75 electrons, and dxy + dx²−y² − (dxz + dyz)/2 − dz² is −0.01, with z along the axis of Vzz. These counts move charge from anions to cations, so they compare only between sites with like neighbours, and to about 0.03 electron. A positive imbalance makes Vzz more positive, but uneven p orbitals, which aren't counted, often outweigh it.", "The gradient at Au1 and Au2 is less sure than the known error says. Those of linear gold(I) were 11 to 38% too small, and those of square-planar gold(III) up to 1.9 mm/s off, most of all where the measured one is near zero.", "At Cr, Zn1 and Zn2, a coarser mesh of k-points may change the gradient by up to a quarter, or by 0.04 × 10²¹ V/m² where it is small.", "Where the asymmetry is near 1, Vzz's sign and axis say little.", "The remaining notes are on the crystal's structure and ground state.", "In its magnetic order, a distortion strains the crystal by up to 2.4%, which is averaged out in the structure that is given."]}, "run_times": {"this_property": ["r²SCAN single point with electric field gradients (16 atoms, 768 k-points, spin-polarised): 1.8 min on 16 vCPUs (Intel Xeon).", "r²SCAN single point with electric field gradients on a coarser k-mesh as a check, 2 runs (16 atoms, 336 k-points, spin-polarised): 72 to 83 s each on 16 vCPUs (Intel Xeon).", "r²SCAN search for the lowest filling of the orbitals with electric field gradients on a coarser k-mesh as a check (16 atoms, 336 k-points, spin-polarised): 99 s on 16 vCPUs (Intel Xeon).", "r²SCAN single point (16 atoms, 432 k-points, spin-polarised): 79 s on 16 vCPUs (AMD EPYC).", "Together these used 2.0 vCPU-hours."]}}